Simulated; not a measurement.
{"formula": "AgCu2TaSe4", "space_group": "P-42m", "property": "dielectric response", "method": {"name": "r²SCAN perturbation theory for the field, and r²SCAN+rVV10 finite displacements for the vibrations, at 0 K", "program": "dft", "known_error": "In our tests against measurements, in r²SCAN, electronic permittivities over 5, in transition metals' compounds, were typically 16% too high (12 crystals), and static ones under 20 in those compounds were 13% off (10, mostly measured at room temperature)."}, "notes": ["Our six compounds of Cu had electronic permittivities 15 to 38% too high.", "The indices and the reflectance, at normal incidence, hold well below the gap and above the vibrations, and the polarisability is by Clausius and Mossotti's relation. A single permittivity is a mean over directions, and the single index and the reflectance follow from the mean electronic permittivity. The principal indices are listed lowest first, and the birefringence is their spread.", "Tensors have x along a and y in the plane of a and b, and a Born tensor is that of the atom at its site's listed position, with a row for each direction of the field.", "The listed frequencies are harmonic, at Γ and transverse, with each degenerate set given once. Stability away from Γ wasn't calculated.", "The static permittivity is for a cell that keeps its shape, so it leaves out any part from a piezoelectric strain.", "The values leave out spin–orbit coupling.", "The remaining notes are on the crystal's structure and ground state.", "r²SCAN+rVV10 puts Cu's and Ag's filled d levels too high, so such a compound's gap is typically 0.6 to 1.1 eV too narrow, and can close."], "structure": {"cell": {"a": 5.651, "c": 6.056}, "sites": [["Ag", "1a", 0, 0, 0], ["Cu", "2f", 0.5, 0, 0.5], ["Ta", "1c", 0, 0, 0.5], ["Se", "4n", 0.2555, 0.2555, 0.2748]], "relaxed_in": "r²SCAN+rVV10", "starting_structure": "a calculated one, made by putting other elements into a structure from the Materials Project or the Crystallography Open Database and relaxing it with the learned potential PET-OMat"}, "values": {"static_permittivity": 6.53, "electronic_permittivity": 6.22, "ionic_permittivity": 0.32, "refractive_index": 2.49, "principal_refractive_indices": [2.412, 2.533, 2.533], "birefringence": 0.121, "reflectance_below_the_gap": 0.183, "electronic_polarisability_Å3_per_formula_unit": 29.3, "static_permittivity_tensor": [[6.75, 0, 0], [0, 6.75, 0], [0, 0, 6.11]], "electronic_permittivity_tensor": [[6.42, 0, 0], [0, 6.42, 0], [0, 0, 5.82]], "born_charges_e": [{"site": "Ag", "mean": 0.53, "tensor": [[0.52, 0, 0], [0, 0.52, 0], [0, 0, 0.53]]}, {"site": "Cu", "mean": 0.26, "tensor": [[0.06, 0, 0], [0, 0.43, 0], [0, 0, 0.29]]}, {"site": "Ta", "mean": 1.73, "tensor": [[1.86, 0, 0], [0, 1.86, 0], [0, 0, 1.48]]}, {"site": "Se", "mean": -0.69, "tensor": [[-0.72, -0.46, 0.49], [-0.46, -0.72, 0.49], [0.41, 0.41, -0.65]]}], "infrared_active_frequencies_cm-1": [52, 107, 116, 129, 135, 174, 186, 198, 269, 271], "permittivity_that_each_adds": [0.03, 0.03, 0.01, 0.01, 0.01, 0.01, 0.0, 0.02, 0.06, 0.15], "other_optical_frequencies_cm-1": [71, 175, 177, 187, 241], "highest_polar_longitudinal_frequency_cm-1": 276}, "ground_state": {"method": "r²SCAN+rVV10", "program": "dft", "energy_above_hull_meV_per_atom": 0, "magnetic_order": "none"}, "notes_on_the_results": {"notes": ["Of the 0.32 that the ions add to the mean permittivity, 0.15 comes from the vibration at 271 cm⁻¹ (kinetic energy 55% Se and 36% Ta), 0.06 from that at 269 cm⁻¹ (60% Se and 31% Ta) and 0.03 from that at 52 cm⁻¹ (53% Ag, 28% Se and 18% Cu). The polar vibrations' mean frequency, weighted by what each adds and taken over inverse squares, is 134 cm⁻¹.", "The lowest optical vibration's kinetic energy is 53% Ag, 28% Se and 18% Cu, and the highest one's 55% Se and 36% Ta."]}, "run_times": {"this_property": ["r²SCAN+rVV10 finite-difference Γ-point phonons with their ground state (8 atoms, 5×5×5 k-mesh): 38 s on 16 vCPUs (AMD EPYC).", "r²SCAN DFPT permittivity and Born charges with their ground state (8 atoms, 5×5×5 k-mesh, further k-points of its own for the field's response): 80 s on 4 vCPUs (Intel Xeon Platinum 8259CL).", "Together these used 15 vCPU-minutes."]}}